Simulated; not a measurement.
{"material": "amorphous Ge₀.₈Ba₀.₂O₁.₈ on GaN", "family": "amorphous insulators on GaN and silicon carbide", "design": {"channel": "GaN", "host": "Ge", "guest": "Ba", "share": 0.2, "nitrogen": 0}, "what": "band alignment of amorphous Ge₀.₈Ba₀.₂O₁.₈ on GaN(0001)", "method": "The line-up is the mean of 10 stacks in r²SCAN, and the insulator's edges are the median of 6 vibrating cells in dielectric-dependent PBE0. All were quenched with the learned potential PET-MAD. The channel's edges are HSE06's, with spin–orbit coupling. The code is our DFT code, but for the channel's lattice and spin–orbit shift and the permittivity, which are VASP's. The interfaces are abrupt, with no interlayer. A stack has a gap if r²SCAN gives it over 0.3 eV at its one k-point. The others are averaged in, and the barriers are unsound if they are the majority. The optical permittivity is from r²SCAN in VASP.", "check_against_measurements": {"summary": "Barriers for holes were compared with 18 photoemission values from three groups, mostly of simple oxides on GaN. A change of insulator within one group's values was 0.63 eV off, against 1.03 eV for predicting no change, but among the metal oxides alone it was hardly better than predicting no change. Barriers for electrons failed the same check (1.6 eV off, no better than no change), and oxynitrides, the interface's own dipole and the other properties are unchecked.", "properties": {"barrier for holes": {"bar": "missed, with an error in a change of 0.63 eV, where 0.5 was allowed and predicting no change gives 1.03", "least_change_taken_as_resolved": "0.65 eV"}}, "failed": {"barrier for electrons": "an error in a change of 1.63 eV, against a bar of 0.50 and 1.60 for predicting no change"}}, "known_limit": "Against 12 measured cases on GaN and SiC, ten of this method's conduction edges were within about 0.8 eV, as often high as low. MgO's was about 3 eV too low, and that of an oxide of Al and Ti 1.5 eV too high. So a change in the barrier for electrons between insulators was no better than predicting none.", "caveats": ["By our own rule, a cell is partly crystallised if its cations' strongest Bragg peak is over half a perfect crystal's. Glassy ones have 0.15 to 0.4 of it, and some lie between.", "The hybrid's gaps of these glasses can miss those of real films by about 2 eV either way. Silica's is 9.9 eV against a measured 8.9 (Afanas'ev and Stesmans, 2000), and MgO's barriers on GaN are 2.3 eV for holes and 0.1 for electrons, against a measured 1.2 and 2.8 (Supardan and colleagues, 2019)."], "percent_of_stacks_with_a_gap": 100.0, "channel_gap_ev": 3.154, "values": {"electron_barrier_ev": 1.199, "hole_barrier_ev": 1.66, "insulator_gap_ev": 6.014, "density_g_cm3": 4.186, "optical_permittivity": 2.776}, "standard_errors_of_sampling": {"electron_barrier_ev": 0.122, "hole_barrier_ev": 0.118, "insulator_gap_ev": 0.073, "density_g_cm3": 0.054, "optical_permittivity": 0.023}, "partly_crystallised_but_counted_with_the_rest": {"stacks": "0 of 10", "cells_of_the_glass": "0 of 6"}, "definitions": "The barrier for holes is the channel's valence edge less the insulator's, and that for electrons is the insulator's conduction edge less the channel's. By our own rule, the glass's valence edge passes over one filled level for every 20 anions, which in oxides usually puts it 0.2 to 0.7 eV under the highest, and with nitrogen can put it further. Its conduction edge passes over up to as many empty levels that are spread over fewer than ten atoms.", "run_times": ["r²SCAN and HSE06 on the channel's crystal in our DFT code (4 atoms): 11 s on 16 vCPUs (Intel Xeon).", "melt, quench and vibrations of the glass with PET-MAD, 6 runs (112 atoms): 1,061 to 2,265 s each on 4 vCPUs (AMD EPYC, Intel Xeon).", "r²SCAN relaxation of the glass in our DFT code, 6 runs (112 atoms): 229 to 1,703 s each on 16 vCPUs (Intel Xeon).", "levels of the glass in our DFT code, once with HSE06 and twice with dielectric-dependent PBE0, 6 runs (112 atoms): 592 to 1,079 s each on 16 vCPUs (Intel Xeon).", "melt and quench of the insulator on the channel with PET-MAD, 10 runs (289 atoms): 813 to 1,792 s each on 16 vCPUs (AMD EPYC, Intel Xeon).", "r²SCAN relaxation of the stack in our DFT code, 10 runs (379 atoms): 456 to 1,455 s each on 16 vCPUs (Intel Xeon)."]}